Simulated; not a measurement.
{"formula": "Sc3ZnIn", "space_group": "Cmcm", "property": "Bader charges", "method": {"name": "r²SCAN, with Bader's analysis of the density", "program": "our DFT code", "known_error": "In our tests on over 100 crystals, our DFT code's and VASP's mean charges of an element differed by 0.01 e in the median, and by about 0.3 e at most, in perchlorates, where our DFT code's match a calculation with all the electrons."}, "notes": ["Sites are numbered by element in the order of the structure's list, and are given only where an element's atoms differ by 0.05 e or more.", "A Bader charge is not an oxidation state: in a salt it's usually smaller, and in an alloy it also counts how the atoms share the space.", "Our own script averages the atoms' charges, and gives any maximum of the density on a bond between two like atoms of a non-metal or metalloid to those atoms.", "Electrons between the atoms, as in an electride, count as an atom's unless the density has a maximum there.", "The remaining notes are on the crystal's structure and ground state.", "r²SCAN can give a metal moments that are too large, or that the real one lacks, and can choose the wrong order."], "structure": {"cell": {"a": 4.893, "b": 17.934, "c": 4.893}, "sites": [["Sc", "4c", 0, 0.0576, 0.25], ["Sc", "4c", 0, 0.2497, 0.25], ["Sc", "4c", 0, 0.4414, 0.25], ["Zn", "4c", 0, 0.6489, 0.25], ["In", "4c", 0, 0.8477, 0.25]], "relaxed_in": "r²SCAN", "starting_structure": "a calculated one from the Alexandria database"}, "values": {"mean_charges_e": {"Sc": 1.14, "Zn": -1.34, "In": -1.85}, "charges_of_unlike_sites_e": {"Sc1": 1.01, "Sc2": 1.38, "Sc3": 1.04}, "mean_basin_volumes_Å3": {"Sc": 15.1, "Zn": 26.4, "In": 33.8}, "electrons_outside_the_atoms_per_formula_unit": 0.23}, "ground_state": {"method": "r²SCAN", "program": "our DFT code", "energy_above_hull_meV_per_atom": 75, "magnetic_order": "ferromagnetic"}, "notes_on_the_results": {"notes": ["The density has maxima away from the nuclei, whose 0.23 electrons per formula unit belong to no atom."]}, "run_times": {"this_property": ["Our DFT code, r²SCAN single point with Bader charges (10 atoms, 400 k-points, spin-polarised): 38 s on 16 vCPUs (AMD EPYC)."]}}